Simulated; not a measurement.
{"formula": "Tl3Cu2F7", "space_group": "I4/mmm", "property": "relaxed structure and formation energy", "method": {"name": "r²SCAN+U (U = 3 eV on Cu)", "program": "our DFT code", "known_error": "On oxides, oxysalts and halides of mono- and divalent Cu in our tests, each left out of the fit of its elements' energies, it missed measured formation enthalpies by 0.02 eV per atom on average. Its competing phases and elements may have used any of our builds. Put on one zero, their energies agreed within 0.13 meV per atom in nine of ten, but about one magnetic run in fifty ended in another state."}, "notes": ["A learned potential took the relaxation's first steps, and DFT finished it. No distortion of lower symmetry was looked for, except any that an order of spins or orbitals brings, so the crystal may be unstable against one.", "The values with spin–orbit coupling rest on a further run, with no atom moved and the spins started along c. All the others leave it out. In our tests on six compounds, our DFT code and VASP differed by 0.01 eV per atom on average in the coupling's effect on the formation energy.", "The hull is built from a list of measured and predicted phases of these elements, in the same method. Most of those were relaxed by a learned potential and then loosely by DFT, which in a few left the potential's cell as it was.", "The energies of the metals with a U, and of O₂, F₂ and Cl₂, each have a shift that is fitted to measured formation enthalpies.", "A label such as Tl1 counts that element's sites, in the structure's order.", "The formation energy is relative to hcp Tl, Cu's fitted energy and F₂'s fitted energy.", "Our list of phases has no other structure of this formula, so none was compared.", "Its gap is called direct or indirect in the zone of the magnetic cell, which is twice as large as the crystal's primitive cell and folds its bands.", "In our tests on five chlorides and bromides, the gap in r²SCAN with a U was up to 1.5 eV too narrow. We have tested no fluoride, whose gap may be several eV too narrow.", "r²SCAN+U can choose the wrong magnetic order, or give one to a crystal that really has none.", "Where Cu is beyond divalent, the gap and the moments can be false: r²SCAN with a U gave both to LaCuO₃, whose films are paramagnetic metals (Wang et al., arXiv:2504.07369, 2025)."], "caution": "Some of these results are doubtful; see the notes after them.", "structure": {"cell": {"a": 4.207, "c": 21.294}, "sites": [["Tl", "2a", 0, 0, 0], ["Tl", "4e", 0, 0, 0.1815], ["Cu", "4e", 0, 0, 0.4085], ["F", "2b", 0, 0, 0.5], ["F", "4e", 0, 0, 0.3207], ["F", "8g", 0, 0.5, 0.0926]], "relaxed_in": "r²SCAN+U (U = 3 eV on Cu)", "before_relaxation": {"source": "a calculated one from the Alexandria database", "space_group": "I4/mmm", "cell": {"a": 4.179, "c": 22.183}, "sites": [["Tl", "2a", 0, 0, 0], ["Tl", "4e", 0, 0, 0.1846], ["Cu", "4e", 0, 0, 0.4073], ["F", "2b", 0, 0, 0.5], ["F", "4e", 0, 0, 0.318], ["F", "8g", 0, 0.5, 0.094]]}}, "values": {"formation_energy_eV_per_atom": -1.918, "energy_above_hull_meV_per_atom": 18, "band_gap_eV": 1.97, "gap_is_direct": true, "least_direct_gap_eV": 1.97, "density_g_per_cm3": 7.69, "volume_Å3_per_atom": 15.7, "magnetic_order": "antiferromagnetic", "kind_of_order_is_decided_in_this_method": true, "net_moment_μB_per_formula_unit": 0.0, "formation_energy_with_spin_orbit_eV_per_atom": -1.869, "band_gap_with_spin_orbit_eV": 1.97, "dimensions_of_bonding": 3, "is_polar": false, "nearest_neighbours_Å": {"Cu–F": 1.87, "Tl–F": 2.83}, "neighbours": {"Tl1": "12 F (8 at 2.88 and 4 at 2.97 Å) [TlF₁₂ cuboctahedron]", "Tl2": "9 F (4 at 2.83, 1 at 2.96 and 4 at 2.98 Å)", "Cu": "6 F (1 at 1.87, 1 at 1.95 and 4 at 2.10 Å) [CuF₆ octahedron, uneven bonds]", "F1": "2 Cu at 1.95 Å (180° apart) and 4 Tl at 2.97 Å", "F2": "1 Cu at 1.87 Å and 5 Tl (1 at 2.96 and 4 at 2.98 Å)", "F3": "2 Cu at 2.10 Å (179° apart) and 4 Tl (2 at 2.83 and 2 at 2.88 Å)"}, "shortest_distances_of_other_pairs_Å": {"Tl–Cu": 3.54, "Tl–Tl": 3.87, "Cu–Cu": 3.9}, "lowest_mixture_of_other_formulas": [{"formula": "Tl2CuF4", "space_group": "Cmce", "share_of_atoms": 0.583, "formation_energy_eV_per_atom": -1.934, "structure_is_from": "our own calculations"}, {"formula": "TlCuF3", "space_group": "I4/mcm", "share_of_atoms": 0.417, "formation_energy_eV_per_atom": -1.937, "structure_is_from": "our own calculations"}], "energy_above_that_mixture_meV_per_atom": 18}, "notes_on_the_results": {"notes": ["Through its 12 F, Tl1 shares faces with 6 Tl and 8 Cu, and corners with 12 Tl. Through its 9 F, Tl2 shares faces with 5 Tl and 4 Cu, edges with 4 Tl, and corners with 8 Tl and 1 Cu. Through its 6 F, Cu shares faces with 8 Tl, and corners with 1 Tl and 5 Cu (Cu–F–Cu 179 to 180°).", "The relaxed crystal is itself among the listed phases, one from Alexandria.", "Occupations of the d shells' natural orbitals, out of 1 for each spin, with U = 3 eV on Cu: Cu, majority 1.00 × 3, 0.99 × 2 and minority 1.00 × 3, 0.99, 0.20.", "The electrons with a U may settle in several states, and this is the lowest that a search found in this cell."]}, "run_times": {"relaxation_and_ground_state": ["The learned potential PET-MAD, first guess at the structure, which DFT may not use (12 atoms): 13 s on 4 vCPUs (AMD EPYC).", "Our DFT code, r²SCAN+U single point, 14 runs: from 6 s (12 atoms, 49 k-points, light settings) to 29 s (24 atoms, 32 k-points, spin-polarised, light settings) on 4 vCPUs (Intel Xeon), summing to 3.9 min.", "Our DFT code, r²SCAN+U single point, 2 runs (24 atoms, 36 k-points, spin-polarised, light settings): 12 to 16 s each on 16 vCPUs (Intel Xeon).", "Our DFT code, r²SCAN+U search for the lowest filling of the orbitals, 2 runs (spin-polarised, light settings): 17 s (24 atoms, 15 k-points) and 43 s (12 atoms, 25 k-points) on 4 vCPUs (Intel Xeon).", "Our DFT code, r²SCAN+U relaxation, 4 runs (spin-polarised): from 11 s (12 atoms, 200 k-points, 2 steps) to 34 s (24 atoms, 100 k-points, 4 steps) on 16 vCPUs (Intel Xeon), summing to 74 s.", "Our DFT code, r²SCAN+U single point with band energies, 3 runs (24 atoms, spin-polarised): from 14 s (24 k-points, bands at 10 k-points) to 48 s (100 k-points, bands at 49 k-points) on 16 vCPUs (Intel Xeon), summing to 84 s.", "Our DFT code, r²SCAN+U+SOC single point with band energies (24 atoms, 24 k-points, bands at 10 k-points): 46 s on 16 vCPUs (Intel Xeon).", "Together these used 82 vCPU-minutes."]}}